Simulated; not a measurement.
{"material": "Os(0001) on Ru-ended RuSi(111) (caesium chloride structure)", "family": "metal films on silicides and a germanide", "design": {"metal": "Os(0001)", "substrate": "RuSi(111):Ru"}, "interface": "Os(0001) on Ru-ended RuSi(111) (caesium chloride structure)", "metal_structure": "hcp", "model": "A clean film on a clean face, at 0 K. It is strained to a common cell with at least six of its atoms to a layer, and never to a smaller one or a multiple of that, even where the two lattices match, so it usually meets the face at many different sites. The work of adhesion is the work to part them, or twice the metal's surface energy if that is less. The contact angle follows from it by the Young–Dupré equation.", "method": "r²SCAN+rVV10 with PAW at 450 eV, in the DFT code. The learned potential PET-MAD searched for the face's reconstruction and the film's placing, and DFT relaxed the lowest that it found, with the ceramic's lower half held and the film's outer layers rigid. There is no dipole correction. Each material's crystal and surface energy, and an insulator's band edges, were calculated once beforehand, and aren't among this design's timed runs.", "check_against_measurements": {"summary": "No measurement of wetting was found for these crystals, so the values are unchecked. On insulating oxides and halides, the same method's changes were 0.73 J/m² off, against 0.84 for predicting none.", "properties": {}}, "warnings": ["This face's ending names its highest atoms, or an ionic crystal's highest cation, which needn't make up its whole outer plane."], "work_of_adhesion_J_per_m2": 4.15, "work_to_part_J_per_m2": 4.15, "work_to_part_before_sides_relax_J_per_m2": 4.74, "work_to_part_by_PET_MAD_J_per_m2": 3.57, "given_back_as_sides_relax_J_per_m2": {"film": 0.27, "ceramic": 0.32}, "contact_angle_degrees": 82, "metal_surface_energy_J_per_m2": 3.64, "ceramic_surface_energy_mean_of_both_faces_J_per_m2": 2.55, "first_layer_above_highest_ceramic_atom_angstrom": 2.12, "first_layer_to_nearest_ceramic_atom": {"Os–Ru": {"least_angstrom": 2.4, "mean_angstrom": 2.66, "film_atoms": 9, "film_atoms_near_the_least": 7, "near_means_within_angstrom": 0.35}, "Os–Si": {"least_angstrom": 2.64, "mean_angstrom": 2.88, "film_atoms": 9, "film_atoms_near_the_least": 6, "near_means_within_angstrom": 0.35}}, "in_the_top_angstrom_of_a_cell_of_the_bare_face": "1 Ru and 1 Si", "area_angstrom2": 58.6, "film_principal_strains": [0.0042, 0.0042], "angle_as_laid_between_film_shortest_in_plane_bond_and_face_shortest_repeat_degrees": 0.0, "k_mesh": [4, 4, 1], "crystals": ["RuSi is indexed in Pm-3m, with a = 2.908 Å, as DFT relaxed it. It started from the Materials Project's entry mp-381, which PET-MAD relaxed first."], "structure_relaxed_by_PET_MAD": {"cell_angstrom": [[8.225, 0.0, 0.0], [-4.113, 7.123, 0.0], [0.0, 0.0, 26.954]], "elements": ["Ru", "Ru", "Ru", "Ru", "Si", "Si", "Si", "Si", "Ru", "Ru", "Ru", "Ru", "Si", "Si", "Si", "Si", "Ru", "Ru", "Ru", "Ru", "Si", "Si", "Si", "Si", "Ru", "Ru", "Ru", "Ru", "Si", "Si", "Si", "Si", "Ru", "Ru", "Ru", "Ru", "Si", "Si", "Si", "Si", "Os", "Os", "Os", "Os", "Os", "Os", "Os", "Os", "Os", "Os", "Os", "Os", "Os", "Os", "Os", "Os", "Os", "Os", "Os", "Os", "Os", "Os", "Os", "Os", "Os", "Os", "Os", "Os", "Os", "Os", "Os", "Os", "Os", "Os", "Os", "Os"], "positions_angstrom": [[-0.079, 4.697, 12.873], [2.254, 1.298, 12.817], [4.056, 4.747, 12.842], [6.146, 1.131, 12.842], [0.119, 0.063, 12.689], [-2.125, 3.518, 12.209], [4.144, -0.078, 12.338], [2.007, 3.622, 12.335], [-2.078, 5.977, 11.238], [0.027, 2.331, 11.237], [2.015, 5.91, 11.246], [4.152, 2.394, 11.149], [-0.004, 4.745, 10.466], [2.031, 1.171, 10.412], [4.116, 4.768, 10.446], [6.188, 1.178, 10.446], [-0.017, -0.011, 9.548], [-2.025, 3.58, 9.58], [4.11, -0.009, 9.572], [2.048, 3.563, 9.572], [-2.056, 5.936, 8.771], [0.0, 2.374, 8.771], [2.056, 5.936, 8.771], [4.113, 2.374, 8.771], [0.0, 4.749, 7.965], [2.056, 1.187, 7.965], [4.113, 4.749, 7.965], [6.169, 1.187, 7.965], [-4.112, 7.123, 7.002], [-2.056, 3.562, 7.002], [0.0, 7.123, 7.002], [2.057, 3.562, 7.002], [-2.056, 5.936, 6.351], [0.0, 2.374, 6.351], [2.057, 5.936, 6.351], [4.113, 2.374, 6.351], [0.0, 4.749, 5.5], [2.057, 1.187, 5.5], [4.113, 4.749, 5.5], [6.169, 1.187, 5.5], [0.474, 12.94, 15.06], [3.229, 8.168, 15.059], [-2.281, 12.916, 14.823], [1.848, 10.552, 14.785], [0.385, 8.169, 14.941], [3.164, 12.967, 15.014], [-0.947, 10.473, 14.939], [5.875, 8.124, 15.158], [4.598, 10.481, 15.011], [4.536, 7.356, 17.207], [3.179, 9.764, 17.111], [1.802, 7.355, 17.08], [1.83, 12.1, 17.11], [0.462, 9.752, 17.06], [7.32, 7.371, 17.168], [-0.943, 12.111, 17.08], [5.942, 9.757, 17.166], [4.572, 12.124, 17.058], [0.446, 12.908, 19.298], [3.187, 8.159, 19.298], [-2.296, 12.908, 19.298], [1.816, 10.534, 19.298], [0.446, 8.159, 19.298], [3.187, 12.908, 19.298], [-0.925, 10.534, 19.298], [5.929, 8.159, 19.298], [4.558, 10.534, 19.298], [4.558, 7.368, 21.454], [3.187, 9.742, 21.454], [1.816, 7.368, 21.454], [1.816, 12.117, 21.454], [0.446, 9.742, 21.454], [7.3, 7.368, 21.454], [-0.925, 12.117, 21.454], [5.929, 9.742, 21.454], [4.558, 12.117, 21.454]]}, "structure_relaxed_by_DFT": {"cell_angstrom": [[8.225, 0.0, 0.0], [-4.113, 7.123, 0.0], [0.0, 0.0, 26.954]], "elements": ["Ru", "Ru", "Ru", "Ru", "Si", "Si", "Si", "Si", "Ru", "Ru", "Ru", "Ru", "Si", "Si", "Si", "Si", "Ru", "Ru", "Ru", "Ru", "Si", "Si", "Si", "Si", "Ru", "Ru", "Ru", "Ru", "Si", "Si", "Si", "Si", "Ru", "Ru", "Ru", "Ru", "Si", "Si", "Si", "Si", "Os", "Os", "Os", "Os", "Os", "Os", "Os", "Os", "Os", "Os", "Os", "Os", "Os", "Os", "Os", "Os", "Os", "Os", "Os", "Os", "Os", "Os", "Os", "Os", "Os", "Os", "Os", "Os", "Os", "Os", "Os", "Os", "Os", "Os", "Os", "Os"], "positions_angstrom": [[-0.081, 4.706, 12.861], [2.255, 1.343, 12.816], [4.068, 4.762, 12.834], [6.162, 1.131, 12.835], [0.158, 0.081, 12.845], [-2.112, 3.521, 12.169], [4.148, -0.076, 12.408], [2.007, 3.665, 12.381], [-2.077, 5.989, 11.215], [0.02, 2.341, 11.205], [2.003, 5.912, 11.201], [4.171, 2.403, 11.13], [-0.003, 4.751, 10.448], [2.039, 1.177, 10.399], [4.104, 4.79, 10.43], [6.199, 1.163, 10.429], [-0.017, -0.01, 9.495], [-2.015, 3.593, 9.587], [4.107, -0.006, 9.553], [2.049, 3.561, 9.561], [-2.056, 5.936, 8.771], [0.0, 2.374, 8.771], [2.056, 5.936, 8.771], [4.113, 2.374, 8.771], [0.0, 4.749, 7.965], [2.056, 1.187, 7.965], [4.113, 4.749, 7.965], [6.169, 1.187, 7.965], [-4.112, 7.123, 7.002], [-2.056, 3.562, 7.002], [0.0, 7.123, 7.002], [2.057, 3.562, 7.002], [-2.056, 5.936, 6.351], [0.0, 2.374, 6.351], [2.057, 5.936, 6.351], [4.113, 2.374, 6.351], [0.0, 4.749, 5.5], [2.057, 1.187, 5.5], [4.113, 4.749, 5.5], [6.169, 1.187, 5.5], [0.442, 12.898, 15.076], [3.183, 8.151, 15.072], [-2.307, 12.896, 14.855], [1.828, 10.535, 14.8], [0.372, 8.165, 14.943], [3.17, 12.926, 15.031], [-0.951, 10.461, 14.943], [5.859, 8.102, 15.131], [4.574, 10.496, 15.02], [4.529, 7.343, 17.192], [3.17, 9.741, 17.119], [1.787, 7.351, 17.094], [1.812, 12.091, 17.123], [0.436, 9.73, 17.08], [7.297, 7.354, 17.153], [-0.949, 12.089, 17.096], [5.922, 9.734, 17.149], [4.553, 12.104, 17.068], [0.433, 12.893, 19.256], [3.174, 8.145, 19.256], [-2.309, 12.893, 19.256], [1.804, 10.519, 19.256], [0.433, 8.145, 19.256], [3.174, 12.893, 19.256], [-0.938, 10.519, 19.256], [5.916, 8.145, 19.256], [4.545, 10.519, 19.256], [4.545, 7.353, 21.412], [3.174, 9.728, 21.412], [1.804, 7.353, 21.412], [1.804, 12.102, 21.412], [0.433, 9.728, 21.412], [7.287, 7.353, 21.412], [-0.938, 12.102, 21.412], [5.916, 9.728, 21.412], [4.545, 12.102, 21.412]]}, "run_times": ["search of a film's placings with PET-MAD (76 atoms): 76 s on 16 vCPUs (AMD EPYC).", "r²SCAN+rVV10 relaxation of a slab, 5 runs (36 to 76 atoms): 37 to 480 s each on 16 vCPUs (AMD EPYC, Intel Xeon)."]}